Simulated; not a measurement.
{"material": "amorphous SiO₂/largely crystalline HfO₂ with an oxide layer of 50% Ba and 50% P", "family": "dipole layers between amorphous silica and largely crystalline hafnia", "design": {"dopant": "P", "codopant": "Ba", "share": 50}, "added_cations_1e14_per_cm2": {"Ba": 3.63, "P": 3.63}, "method": "Learned potentials made this structure. NEP89 quenched the two films, and PET-MAD relaxed them, and then, with every mass set to 25 u, melted the middle of the stack at 5000 K, held it at 3200 K for 4.5 ps, cooled it to 1400 K in 9 ps and then to 100 K, and relaxed it. r²SCAN at 500 eV (PAW, Γ point, dipole correction) then relaxed it for up to 12 steps, towards 0.12 eV/Å. Atoms tagged 0 stayed where the potentials put them, and those tagged 2 moved as one body. The undoped stacks' and crystalline oxides' values were calculated beforehand in the DFT code, with the same PAW files. A threshold shift is the vacuum step of a blank, which is the same stack with a layer of HfO₂, less this stack's. In trials with P alone, no chain of bonds joined the silica to the hafnia in 3 of 16 cells. The shift of such a cell is that of two separate faces with the oxide between them, and not of a bonded gate stack.", "check_against_measurements": "This method missed its check: for six elements, differences between mean shifts were 0.32 V off, where 0.25 was allowed and predicting no change gives 0.44. That supports a large change's direction, and not its size. The other quantities are unchecked. No measured shift was compared for Ba. No measured shift was compared for P.", "limits": "There is no silicon channel, gate metal or fixed charge, and the layer was put at the interface by hand. The potentials have no explicit long-range electrostatics. PET-MAD's energies favour large dipoles more than r²SCAN's do, so it probably exaggerates differences between layers. The slab's free faces can set its gap. The melt's height is fixed by an assumed volume for each oxide, which the added thickness mostly repeats.", "note": "This is one small glass. Its step scatters from glass to glass by 0.6 to 1.2 V, depending on the layer, so only the mean of many is a prediction. A state's shares are as the DFT code divides it among the atoms, and another division would give other shares.", "zero_of_the_shifts": "The blank only adds HfO₂ to HfO₂, which should shift nothing, yet its vacuum step lies 0.26 ± 0.05 V from that of the stack with no layer, for an unknown cause. So the zero of these shifts is unsure by about that much, and those from the blank were mostly more negative than the measured ones.", "threshold_shift_of_all_cells_V": {"mean": -0.84, "standard_error": 0.082, "cells": 128, "mean_from_the_stack_with_no_layer": -0.575}, "r2SCAN": {"vacuum_step_hafnia_less_silica_eV": 0.163, "slab_gap_eV": 3.804, "highest_filled_state_shares": {"Si": 0.0, "O": 0.94, "Hf": 0.06, "Ba": 0.0, "P": 0.0}, "lowest_empty_state_shares": {"Si": 0.23, "O": 0.72, "Hf": 0.01, "Ba": 0.03, "P": 0.0}, "threshold_shift_V": -1.014, "largest_force_left_eV_per_angstrom": 0.054, "dopants": {"Ba": {"effective_coordination_number": 5.66, "oxygen_bond_angstrom": 2.733, "share_of_its_oxygens_on_Si": 0.15, "share_of_its_oxygens_on_Hf": 0.6}, "P": {"effective_coordination_number": 3.94, "oxygen_bond_angstrom": 1.542, "share_of_its_oxygens_on_Si": 0.12, "share_of_its_oxygens_on_Hf": 0.56}}, "Si_O_Si_bridges": 46, "oxygens_on_one_Si": 4, "O_O_bonds": 0}, "structure_from_the_learned_potentials": {"cell_angstrom": [10.5, 10.5, 30.0], "elements": "Si O Si O O O O O O Si O O O O Si Si O Si O Si O O O O Si O Si Si O O Si O O Si Si Si O O O Si O Si O O O Si Si Si Si O O O O O O O O O O O Si Si O O Si O O Si O O O O O O O Hf Hf O O Hf O O O Hf O O Hf O Hf O O Hf O Hf O O Hf Hf O O Hf O O Hf O O O O Hf Hf Hf O O O O O Hf O Hf O O O O O O O O Hf Hf O O O Hf Hf Hf O O O O O O Hf Hf O O O O O O O O Ba O O O P Ba O Ba O P Ba O P O P", "tags": "0001010000110101000111100111100111110110010100100001100100011101111000111121211111212121212121111122121121212222111221222221121112212212122212221111111111111111111111", "positions_angstrom": [[9.522, 5.212, 6.38], [1.116, 10.161, 7.59], [8.882, 2.516, 6.373], [1.246, 0.722, 12.151], [2.77, 6.05, 5.547], [5.451, 2.992, 13.418], [8.828, 3.955, 5.596], [6.67, 3.954, 8.946], [2.35, 8.626, 5.665], [1.227, 9.735, 6.0], [0.905, 10.035, 14.536], [8.852, 6.878, 11.274], [7.623, 1.512, 6.106], [4.277, 8.188, 10.095], [9.323, 7.994, 6.319], [3.438, 4.479, 9.094], [2.025, 3.406, 5.285], [4.542, 7.228, 8.83], [2.175, 1.933, 7.335], [0.263, 10.303, 13.096], [0.092, 1.12, 9.135], [2.154, 4.556, 10.08], [8.074, 5.179, 15.282], [5.944, 7.46, 8.011], [6.15, 8.318, 6.632], [3.98, 1.231, 12.045], [9.03, 7.993, 12.428], [0.166, 8.049, 9.225], [2.614, 0.756, 9.802], [8.635, 5.38, 7.747], [1.447, 2.0, 5.878], [8.406, 0.733, 10.647], [6.084, 2.296, 10.85], [8.032, 0.232, 12.14], [9.183, 5.284, 11.494], [1.324, 5.735, 10.795], [1.71, 0.561, 5.157], [4.194, 3.101, 9.35], [6.565, 0.674, 12.662], [3.375, 7.465, 6.115], [9.518, 6.581, 5.537], [5.477, 1.921, 12.308], [7.717, 8.217, 6.212], [4.428, 5.725, 9.396], [3.365, 7.484, 7.741], [2.111, 4.739, 6.261], [2.765, 8.235, 10.716], [8.258, 4.146, 8.722], [6.875, 0.624, 7.272], [3.033, 4.495, 7.556], [9.944, 7.774, 7.825], [9.293, 0.55, 13.142], [0.272, 5.133, 11.863], [5.924, 9.937, 6.724], [8.842, 2.826, 7.971], [9.697, 9.203, 9.832], [4.935, 7.755, 5.66], [0.576, 4.932, 6.759], [10.242, 9.147, 5.631], [1.666, 8.618, 9.603], [9.232, 0.196, 9.336], [5.748, 2.693, 9.348], [5.98, 1.523, 8.264], [0.384, 6.514, 9.727], [2.693, 0.503, 11.433], [8.868, 4.383, 10.207], [7.838, 9.087, 12.24], [1.67, 0.915, 8.488], [10.326, 1.927, 6.001], [8.086, 10.448, 8.117], [2.371, 6.828, 11.422], [2.96, 9.409, 11.803], [6.339, 1.568, 18.977], [8.445, 9.012, 21.062], [1.392, 4.804, 24.838], [1.882, 9.046, 15.972], [8.398, 6.249, 23.308], [8.382, 1.44, 21.158], [6.629, 4.169, 18.893], [10.066, 8.014, 20.803], [10.313, 1.54, 18.992], [4.662, 9.055, 20.674], [6.641, 2.414, 22.832], [1.239, 0.203, 19.368], [1.386, 2.361, 24.775], [8.308, 3.898, 20.811], [3.141, 3.656, 24.414], [1.447, 9.048, 20.514], [6.642, 3.663, 24.419], [3.125, 3.926, 19.098], [4.896, 10.055, 24.835], [3.149, 2.632, 20.717], [10.139, 7.656, 22.817], [3.108, 7.782, 20.81], [3.153, 6.558, 19.303], [1.363, 6.488, 21.215], [6.66, 8.114, 20.659], [5.027, 0.127, 19.405], [6.646, 10.383, 23.022], [8.398, 10.061, 24.833], [6.672, 2.66, 20.642], [3.146, 5.127, 23.023], [4.431, 1.589, 16.229], [8.235, 5.33, 19.323], [10.142, 10.382, 23.011], [4.915, 3.802, 20.853], [3.14, 2.406, 22.827], [10.11, 4.386, 19.111], [4.896, 0.998, 23.313], [10.145, 8.91, 24.401], [1.393, 0.995, 23.3], [10.134, 2.41, 22.821], [1.38, 3.743, 20.906], [3.057, 1.15, 19.242], [8.619, 6.497, 20.969], [8.394, 2.368, 24.784], [4.896, 6.246, 23.311], [0.373, 6.987, 18.993], [3.147, 8.909, 24.405], [6.656, 7.662, 22.826], [3.149, 7.655, 22.822], [3.147, 10.379, 23.014], [4.89, 4.807, 24.843], [3.657, 9.891, 15.211], [4.831, 6.512, 21.216], [1.395, 7.613, 24.77], [4.904, 1.268, 21.172], [1.487, 5.218, 19.47], [10.021, 2.72, 20.671], [8.405, 7.618, 24.783], [6.644, 5.134, 23.029], [6.644, 9.448, 19.18], [8.393, 1.002, 23.306], [1.394, 6.241, 23.304], [4.891, 5.318, 19.434], [4.888, 2.364, 24.788], [6.452, 6.388, 13.738], [4.9, 7.614, 24.781], [8.395, 4.812, 24.839], [10.144, 5.128, 23.019], [6.536, 6.618, 19.345], [6.65, 8.911, 24.411], [10.141, 3.658, 24.41], [1.396, 10.055, 24.825], [4.444, 9.949, 17.545], [10.438, 8.798, 12.47], [1.331, 1.244, 21.17], [1.823, 5.329, 17.328], [1.613, 10.308, 17.386], [6.104, 10.243, 15.65], [8.744, 6.905, 17.822], [5.781, 3.891, 15.665], [3.202, 4.734, 15.378], [9.857, 9.07, 18.687], [0.206, 7.966, 16.582], [7.855, 5.885, 13.999], [2.168, 2.635, 16.871], [2.896, 7.225, 16.029], [8.137, 0.286, 17.724], [4.42, 5.62, 17.311], [4.71, 0.089, 16.169], [5.38, 8.704, 13.537], [8.831, 7.162, 13.835], [3.08, 5.747, 16.511], [8.306, 4.9, 12.808], [10.023, 7.708, 17.914]]}, "structure_after_r2SCAN": {"cell_angstrom": [10.5, 10.5, 30.0], "elements": "Si O Si O O O O O O Si O O O O Si Si O Si O Si O O O O Si O Si Si O O Si O O Si Si Si O O O Si O Si O O O Si Si Si Si O O O O O O O O O O O Si Si O O Si O O Si O O O O O O O Hf Hf O O Hf O O O Hf O O Hf O Hf O O Hf O Hf O O Hf Hf O O Hf O O Hf O O O O Hf Hf Hf O O O O O Hf O Hf O O O O O O O O Hf Hf O O O Hf Hf Hf O O O O O O Hf Hf O O O O O O O O Ba O O O P Ba O Ba O P Ba O P O P", "tags": "0001010000110101000111100111100111110110010100100001100100011101111000111121211111212121212121111122121121212222111221222221121112212212122212221111111111111111111111", "positions_angstrom": [[9.522, 5.212, 6.38], [1.116, 10.161, 7.59], [8.882, 2.516, 6.373], [1.17, 0.793, 11.97], [2.77, 6.05, 5.547], [5.474, 3.038, 13.433], [8.828, 3.955, 5.596], [6.67, 3.954, 8.946], [2.35, 8.626, 5.665], [1.227, 9.735, 6.0], [0.809, 10.503, 14.435], [8.915, 6.933, 11.312], [7.623, 1.512, 6.106], [4.262, 8.21, 10.067], [9.323, 7.994, 6.319], [3.446, 4.483, 9.097], [2.025, 3.406, 5.285], [4.542, 7.228, 8.83], [2.175, 1.933, 7.335], [0.173, 10.487, 12.992], [0.077, 1.106, 9.134], [2.169, 4.573, 10.087], [8.189, 5.091, 15.285], [5.944, 7.46, 8.011], [6.15, 8.318, 6.632], [3.899, 1.378, 12.012], [9.037, 8.033, 12.499], [0.169, 8.052, 9.233], [2.646, 0.763, 9.756], [8.635, 5.38, 7.747], [1.447, 2.0, 5.878], [8.288, 0.669, 10.597], [6.071, 2.322, 10.868], [7.909, 0.218, 12.11], [9.198, 5.325, 11.496], [1.344, 5.757, 10.804], [1.71, 0.561, 5.157], [4.198, 3.104, 9.332], [6.439, 0.638, 12.64], [3.375, 7.465, 6.115], [9.518, 6.581, 5.537], [5.428, 1.957, 12.328], [7.717, 8.217, 6.212], [4.442, 5.725, 9.386], [3.365, 7.484, 7.741], [2.111, 4.739, 6.261], [2.772, 8.282, 10.732], [8.258, 4.146, 8.722], [6.875, 0.624, 7.272], [3.033, 4.495, 7.556], [9.944, 7.774, 7.825], [9.189, 0.688, 13.012], [0.285, 5.141, 11.86], [5.924, 9.937, 6.724], [8.842, 2.826, 7.971], [9.687, 9.193, 9.833], [4.935, 7.755, 5.66], [0.576, 4.932, 6.759], [10.242, 9.147, 5.631], [1.657, 8.64, 9.617], [9.213, 0.18, 9.343], [5.75, 2.691, 9.361], [5.98, 1.523, 8.264], [0.404, 6.513, 9.714], [2.676, 0.56, 11.402], [8.865, 4.426, 10.204], [7.798, 9.08, 12.344], [1.67, 0.915, 8.488], [10.326, 1.927, 6.001], [8.086, 10.448, 8.117], [2.368, 6.868, 11.426], [2.958, 9.479, 11.792], [5.935, 2.44, 18.646], [8.089, 9.896, 20.702], [1.06, 5.7, 24.533], [1.801, 9.771, 15.953], [8.065, 7.145, 23.003], [8.045, 2.315, 20.814], [6.323, 5.019, 18.594], [9.698, 8.873, 20.489], [10.011, 2.411, 18.714], [4.293, 9.956, 20.384], [6.308, 3.309, 22.527], [0.94, 1.095, 19.114], [1.053, 3.257, 24.471], [7.976, 4.776, 20.512], [2.808, 4.552, 24.11], [1.088, 9.886, 20.156], [6.31, 4.559, 24.114], [2.825, 4.791, 18.816], [4.563, 10.951, 24.53], [2.843, 3.514, 20.427], [9.806, 8.552, 22.512], [2.767, 8.644, 20.5], [2.841, 7.442, 18.958], [1.073, 7.346, 20.905], [6.297, 8.992, 20.34], [4.636, 0.99, 19.088], [6.313, 11.279, 22.717], [8.066, 10.957, 24.528], [6.344, 3.518, 20.334], [2.813, 6.023, 22.718], [4.008, 2.234, 16.103], [7.93, 6.174, 19.013], [9.809, 11.278, 22.706], [4.607, 4.689, 20.576], [2.808, 3.302, 22.522], [9.813, 5.192, 18.82], [4.563, 1.894, 23.008], [9.813, 9.806, 24.096], [1.06, 1.891, 22.995], [9.801, 3.306, 22.516], [1.073, 4.624, 20.624], [2.724, 2.036, 18.93], [8.29, 7.363, 20.657], [8.061, 3.264, 24.479], [4.563, 7.142, 23.006], [-0.04, 7.745, 18.746], [2.814, 9.804, 24.1], [6.323, 8.557, 22.521], [2.816, 8.551, 22.517], [2.815, 11.275, 22.709], [4.557, 5.703, 24.538], [3.484, 10.56, 14.885], [4.511, 7.415, 20.891], [1.062, 8.509, 24.465], [4.578, 2.136, 20.851], [1.185, 6.067, 19.182], [9.699, 3.612, 20.375], [8.072, 8.513, 24.478], [6.312, 6.03, 22.724], [6.23, 10.305, 18.839], [8.06, 1.898, 23.001], [1.062, 7.137, 22.999], [4.591, 6.183, 19.15], [4.556, 3.26, 24.484], [6.525, 6.406, 13.9], [4.568, 8.51, 24.476], [8.062, 5.708, 24.535], [9.811, 6.024, 22.714], [6.244, 7.488, 19.022], [6.318, 9.807, 24.106], [9.808, 4.553, 24.106], [1.064, 10.951, 24.52], [3.844, 10.53, 17.28], [10.402, 8.912, 12.534], [1.022, 2.13, 20.883], [1.603, 6.142, 16.991], [1.2, 11.174, 17.139], [5.819, 10.947, 15.719], [8.477, 7.576, 17.331], [5.526, 4.328, 15.612], [3.028, 5.402, 15.112], [9.408, 9.773, 18.295], [0.107, 8.633, 16.369], [7.934, 5.872, 14.051], [1.697, 3.441, 16.566], [2.834, 7.926, 15.651], [7.866, 1.185, 17.579], [4.226, 6.36, 17.018], [4.354, 0.76, 15.984], [5.315, 8.762, 14.114], [8.91, 7.139, 13.874], [2.896, 6.462, 16.203], [8.304, 4.936, 12.796], [9.706, 8.429, 17.572]]}, "run_times": ["melt and quench of 2 cells with the learned potential PET-MAD, 64 runs (166 atoms): 2,567 to 7,205 s each on 4 vCPUs (AMD EPYC, Intel Xeon).", "r²SCAN relaxation, 128 runs (166 atoms): 124 to 1,775 s each on 16 vCPUs (AMD EPYC, Intel Xeon).", "HSE06 single point, 4 runs (166 atoms): 391 to 830 s each on 16 vCPUs (AMD EPYC)."]}